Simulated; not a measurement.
{"formula": "C8H8Br2Pt", "space_group": "P2_1/c", "property": "Bader charges", "method": {"name": "r²SCAN+rVV10, with Bader's analysis of the density", "program": "our DFT code", "known_error": "In our tests on over 100 crystals, our DFT code's and VASP's mean charges of an element differed by 0.01 e in the median, and by about 0.3 e at most, in perchlorates, where our DFT code's match a calculation with all the electrons."}, "notes": ["Sites are numbered by element in the order of the structure's list, and are given only where an element's atoms differ by 0.05 e or more.", "A Bader charge is not an oxidation state: in a salt it's usually smaller, and in an alloy it also counts how the atoms share the space.", "Our own script averages the atoms' charges, and gives any maximum of the density on a bond between two like atoms of a non-metal or metalloid to those atoms.", "The values leave out spin–orbit coupling.", "The remaining notes are on the crystal's structure and ground state.", "In a crystal of molecules, the gap in r²SCAN+rVV10 was typically 35 to 45% narrower than by G₀W₀ in our tests."], "values": {"mean_charges_e": {"Pt": 0.51, "C": -0.06, "H": 0.1, "Br": -0.42}, "charges_of_unlike_sites_e": {"C1": -0.08, "C2": -0.08, "C3": -0.07, "C4": -0.08, "C5": -0.03, "C6": -0.05, "C7": -0.03, "C8": -0.04}, "mean_basin_volumes_Å3": {"Pt": 19.3, "C": 10.2, "H": 6.1, "Br": 36.3}}, "structure": {"cell": {"a": 8, "b": 9.851, "c": 12.789, "beta": 118.25}, "sites": [["Pt", "4e", 0.0621, 0.1915, 0.1598], ["C", "4e", 0.0663, 0.4997, 0.3362], ["C", "4e", 0.0919, 0.5925, 0.2607], ["C", "4e", 0.1812, 0.6993, 0.5144], ["C", "4e", 0.2066, 0.7064, 0.9396], ["C", "4e", 0.2189, 0.0299, 0.9574], ["C", "4e", 0.2714, 0.6675, 0.2985], ["C", "4e", 0.2732, 0.5646, 0.5416], ["C", "4e", 0.3239, 0.737, 0.8818], ["H", "4e", -0.0036, 0.585, 0.1658], ["H", "4e", 0.0479, 0.5742, 0.7053], ["H", "4e", 0.1344, 0.7396, 0.5753], ["H", "4e", 0.1791, 0.6001, 0.949], ["H", "4e", 0.2824, 0.1304, 0.9742], ["H", "4e", 0.3563, 0.6438, 0.255], ["H", "4e", 0.3839, 0.5467, 0.632], ["H", "4e", 0.4522, 0.678, 0.9084], ["Br", "4e", 0.2248, 0.3688, 0.1073], ["Br", "4e", 0.3635, 0.1254, 0.3295]], "relaxed_in": "r²SCAN+rVV10", "starting_structure": "a measured one from the Crystallography Open Database"}, "ground_state": {"method": "r²SCAN+rVV10", "program": "our DFT code", "energy_above_hull_meV_per_atom": 185, "magnetic_order": "none"}, "notes_on_the_results": {"notes": ["The remaining notes are on the crystal's structure and ground state.", "Its volume ends 6% smaller than in the measured structure from which it began. The calculation leaves out thermal and zero-point expansion."]}, "run_times": {"this_property": ["Our DFT code, r²SCAN+rVV10 single point with Bader charges (76 atoms, 54 k-points): 57 s on 16 vCPUs (Intel Xeon)."]}}